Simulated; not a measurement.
{"formula": "Ba2LaAu", "space_group": "P4mm", "property": "electric field gradients and quadrupole couplings", "method": {"name": "r²SCAN", "program": "dft", "known_error": "These runs use the DFT code's usual PAW data, as the ground state did."}, "notes": ["The gradients are for atoms at rest. Vzz is the tensor's principal value of largest size. A coupling is the size of eQVzz/h, for the isotope's tabulated quadrupole moment Q (Stone, IAEA, INDC(NDS)-0833, 2021). A site's number counts its element's sites in the structure's order.", "Spin–orbit coupling is left out, which can move the gradients at and beside Au. In our tests it moved some heavy elements' by next to nothing, and Bi's in Bi₂Se₃ by over half.", "The gradients are those of the magnetic state, whose order, uneven filling of the orbitals or slight distortion can give a site a gradient or an asymmetry that the structure's symmetry forbids. Where it makes a site's atoms differ, the largest is given. An NQR line leaves out the hyperfine field of that order, which would split it.", "The remaining notes are on the crystal's structure and ground state.", "r²SCAN can give a metal moments that are too large, or that the real one lacks, and can choose the wrong order."], "caution": "Some of these results are doubtful; see the notes after them.", "values": {"sites": {"Ba1": {"Vzz_1e21_V_per_m2": -3.17, "asymmetry": 0.0, "isotope": "137Ba", "quadrupole_coupling_size_MHz": 18.1, "highest_NQR_line_MHz": 9.03}, "Ba2": {"Vzz_1e21_V_per_m2": -8.95, "asymmetry": 0.0, "isotope": "137Ba", "quadrupole_coupling_size_MHz": 51.1, "highest_NQR_line_MHz": 25.5}, "La": {"Vzz_1e21_V_per_m2": 5.21, "asymmetry": 0.0, "isotope": "139La", "quadrupole_coupling_size_MHz": 25.9, "highest_NQR_line_MHz": 5.56}, "Au": {"Vzz_1e21_V_per_m2": -7.63, "asymmetry": 0.0, "Vzz_axis": "along c", "isotope": "197Au", "quadrupole_coupling_size_MHz": 101, "highest_NQR_line_MHz": 50.5}}}, "structure": {"cell": {"a": 3.984, "c": 10.864}, "sites": [["Ba", "1a", 0, 0, 0], ["Ba", "1b", 0.5, 0.5, 0.358], ["La", "1a", 0, 0, 0.6721], ["Au", "1b", 0.5, 0.5, 0.7963]], "relaxed_in": "r²SCAN", "starting_structure": "a calculated one from the Alexandria database"}, "ground_state": {"method": "r²SCAN", "program": "dft", "energy_above_hull_meV_per_atom": null, "magnetic_order": "ferromagnetic", "kind_of_order_is_decided_in_this_method": false}, "notes_on_the_results": {"notes": ["The gradient at Au is less sure than the known error says. Those of linear gold(I) were 11 to 38% too small, and those of square-planar gold(III) up to 1.9 mm/s off, most of all where the measured one is near zero.", "At Ba1, Ba2 and La, a coarser mesh of k-points may change the gradient by up to a quarter, or by 0.04 × 10²¹ V/m² where it is small.", "The remaining notes are on the crystal's structure and ground state.", "The magnetic order is undecided, since no order with opposed spins was tried.", "We don't give the energy above the hull, which is in doubt."]}, "run_times": {"this_property": ["r²SCAN single point with electric field gradients (4 atoms, 5,600 k-points, spin-polarised): 2.6 min on 16 vCPUs (Intel Xeon).", "r²SCAN single point with electric field gradients on a coarser k-mesh as a check (4 atoms, 2,250 k-points, spin-polarised): 5.5 min on 4 vCPUs (Intel Xeon).", "Together these used 63 vCPU-minutes."]}}